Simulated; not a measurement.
{"material": "amorphous W₅₉Cu₄₁", "nominal_atomic_percent": {"Cu": 41.0, "W": 59.0}, "how_its_cells_were_made": "The learned potential PET-MAD-S 1.6 cooled 6 melts of about 100 atoms (starting temperature 2300 to 2800 K) at 18 to 60 K/ps, with its pressure corrected to DFT's, to 45% of their starting temperature, and then to 300 K in a few ps. VASP, in r²SCAN at one k-point, without spin, then relaxed each glass's atoms and volume at 0 K. So fast a quench leaves more disorder than a real glass has, and the composition may really crystallise or unmix.", "cell": "Number 2 of 5. One cell's values scatter about the glass's.", "atoms_in_the_cell": {"Cu": 40, "W": 58}, "structure": {"method": "A learned potential's quench, relaxed in r²SCAN by VASP.", "cubic_cell_side_angstrom": 11.232, "positions_angstrom": {"Cu": [[9.93, 1.97, 7.15], [10.6, 4.96, 2.84], [10.48, 3.02, 1.19], [9.7, 1.24, 4.55], [1.32, 2.6, 10.86], [4.79, 7.37, 0.77], [3.56, 5.1, 2.93], [5.12, 1.62, 4.98], [5.32, 8.97, 2.63], [10.34, 9.55, 4.22], [1.13, 1.84, 8.36], [4.26, 5.33, 10.18], [10.58, 1.11, 11.07], [1.43, 6.46, 3.35], [7.02, 8.11, 0.9], [5.14, 8.45, 4.99], [9.59, 7.81, 6.03], [1.11, 11.13, 6.79], [8.67, 1.46, 1.52], [5.27, 2.35, 7.3], [0.77, 1.98, 5.69], [7.67, 2.74, 8.06], [1.61, 0.3, 10.17], [7.21, 1.4, 3.54], [10.41, 7.33, 3.63], [8.28, 3.59, 0.4], [8.33, 10.56, 4.29], [4.08, 9.99, 9.2], [10.35, 5.12, 0.01], [3.26, 0.68, 8.09], [5.91, 10.62, 4.39], [3.47, 7.61, 2.84], [0.23, 2.3, 3.23], [8.31, 1.74, 10.2], [3.1, 0.61, 5.59], [2.86, 2.72, 6.6], [0.78, 7.59, 10.16], [6.21, 6.75, 10.08], [0.94, 0.09, 4.23], [10.69, 0.18, 8.92]], "W": [[5.44, 3.23, 2.98], [3.73, 3.44, 0.72], [5.96, 0.71, 9.4], [2.9, 2.28, 3.49], [3.39, 7.63, 9.72], [8.19, 4.98, 9.68], [8.48, 6.1, 1.64], [5.45, 10.79, 7.04], [6.06, 4.95, 0.99], [7.49, 9.24, 6.48], [6.65, 6.5, 5.87], [5.97, 4.88, 7.9], [1.6, 5.04, 9.94], [5.97, 6.0, 3.4], [1.09, 9.09, 2.62], [7.86, 7.11, 8.08], [9.06, 7.57, 10.54], [1.47, 4.13, 1.77], [0.03, 7.1, 1.21], [3.17, 9.46, 6.53], [5.93, 3.34, 10.03], [1.74, 4.24, 4.7], [7.05, 3.65, 5.42], [10.5, 11.17, 2.2], [10.29, 3.31, 9.39], [8.86, 4.77, 7.01], [10.04, 8.87, 8.49], [3.25, 6.73, 5.28], [8.43, 10.43, 10.9], [7.46, 0.98, 6.06], [7.65, 8.09, 3.75], [11.15, 9.79, 11.22], [10.48, 6.07, 8.71], [9.91, 10.55, 6.44], [3.4, 3.12, 9.1], [1.76, 0.64, 1.54], [0.63, 4.12, 7.45], [2.67, 9.54, 0.44], [4.94, 7.67, 7.59], [6.28, 1.76, 0.84], [8.69, 5.76, 4.45], [3.32, 5.2, 7.46], [5.42, 10.07, 0.21], [9.36, 8.85, 1.86], [3.18, 10.04, 3.83], [4.46, 4.23, 5.26], [4.53, 0.42, 2.23], [2.49, 6.31, 0.78], [3.86, 1.06, 10.87], [8.14, 3.69, 2.9], [0.11, 5.99, 5.66], [10.2, 3.66, 5.1], [7.24, 10.54, 2.02], [6.7, 9.22, 9.25], [1.61, 7.15, 7.75], [1.14, 8.52, 5.43], [1.48, 9.56, 8.69], [8.23, 0.07, 8.27]]}}, "density": {"method": "The volume that VASP's r²SCAN gave after the learned potential's quench.", "known_error": "Against 31 measured amorphous metals it was 3% high on average, and its root-mean-square error in a change was 9%.", "g_per_cm3": 15.5}, "resistivity": {"method": "Calculated by the Kubo–Greenwood formula, in r²SCAN without spin, by our plane-wave PAW DFT code, at 500 eV on a shifted 3×3×3 mesh. The formula's delta function is broadened to a half-width of 0.1 eV at 1/e of its height. The conductivity is averaged over the axes. The structure is VASP's relaxed one, with no thermal motion, so the temperature enters only by the Fermi function. Spin–orbit coupling, localisation beyond the cell, and a real sample's impurities, voids and surfaces are left out.", "known_error": "It narrowly missed our bar on 93 measured amorphous metals with under 40% of Mn, Fe and Co. It was about 10% low on average, and the root-mean-square error of the logarithm was 26% (32% among films), against 53% for one constant. By a split made afterwards, the 71 that are based on transition metals give 21% against 28%, with 83% of clearly different pairs in the right order, where our bar is 85%. All ten that measure over 300 µΩ cm came out at 0.4 to 0.7 of that. Only one of the 93 held nitrogen, and none was a boride or phosphide of an early transition metal.", "cautions": ["Some of these results are doubtful; see the notes after them."], "at_300_k_microohm_cm": 164.0, "at_other_broadenings_microohm_cm": {"0.05 eV": 193.0, "0.2 eV": 156.0, "0.4 eV": 146.0}, "notes_on_the_results": {"cautions": ["In this cell, the program found no broadening at which the conductivity is level at 300 K.", "Among the checked alloys that were calculated at 100 to 200 µΩ cm, one constant did as well as this method (22%), so a small difference from another such alloy may not be real."]}}, "density_of_states": {"method": "Our sums over the same levels, in r²SCAN without spin, by our plane-wave PAW DFT code, each broadened by exp(−x²/s²) with s = 0.15 eV, and counting both spins.", "known_error": "It wasn't checked against measurements. A measured Sommerfeld coefficient is larger than the bare one, by the electrons' coupling to vibrations and spins.", "at_the_fermi_level_per_ev_and_atom": 0.57}, "run_times": ["r²SCAN ground state and Kubo–Greenwood sums in our DFT code (98 atoms): 299 s on 16 vCPUs (AMD EPYC)."]}